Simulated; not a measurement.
{"formula": "Pb2SmAl3O8", "space_group": "Pn-3m", "property": "phonon spectrum", "method": {"name": "harmonic phonons by finite displacements in r²SCAN", "program": "Our DFT code for the forces and phonopy 4.13 for the interpolation, with our own scripts for the force constants and sums", "known_error": "In our tests of r²SCAN, 11 of 136 crystals with a measured structure had an imaginary mode, and in 7 crystals whose lowest mode was at 20i to 73i cm⁻¹, VASP's lay within 9 cm⁻¹ of it."}, "notes": ["The force constants are from frozen waves at 4 distinct wavevectors, on a superlattice that is at least 19 Å across.", "The LO–TO splitting is from Born charges and ε∞ found by perturbation theory in our DFT code with r²SCAN.", "The zone's boundary is listed only where a wave doubles the cell.", "The dispersion's lines are in the reciprocal axes of the conventional cell, and run from Γ up to the wave that doubles the primitive cell. A point with * is interpolated, which is least sure for the lowest branches, and can make a real mode imaginary. At ζ = 0 the longitudinal modes have their shift for that direction. Only the lowest and the highest modes are listed, and … stands for the rest.", "A negative frequency is an imaginary one.", "The vibrations are calculated without spin–orbit coupling, which can shift them with such heavy atoms.", "Our tests of these vibrations against measurement had no crystal with a partly filled 4f shell in the core.", "The remaining notes are on the crystal's structure and ground state.", "Sm is calculated as trivalent, with its 4f electrons held in the core, so their moment and levels are left out. Its PAW file is pslibrary's, regenerated with an added f projector that was set by agreement with VASP.", "Sm's empty 4f level may really lie below the conduction band, and narrow the gap.", "The gap in r²SCAN is usually too narrow, unless a real 4f level lies inside it.", "With spin–orbit coupling a gap in r²SCAN is usually too narrow, so it needn't be nearer the real one than the gap without.", "The ground state's values with spin–orbit coupling are our DFT code's without it, plus the changes that VASP finds in r²SCAN, since our DFT code can't add it with our PAW files that hold 4f electrons in the core."], "caution": "Some of these results are doubtful; see the notes after them.", "values": {"has_imaginary_modes": true, "most_imaginary_frequency_cm-1": -29, "most_imaginary_at": "R", "highest_frequency_cm-1": 991, "optical_frequencies_at_gamma_cm-1": [39, 39, 39, 49, 49, 49, 49, 49, 49, 52, 52, 52, 64, 64, 64, 64, 75, 75, 81, 81, 88, 88, 88, 97, 97, 97, 99, 99, 99, 108, 108, 108, 110, 110, 110, 121, 121, 121, 125, 126, 126, 149, 163, 163, 163, 163, 163, 163, 178, 188, 188, 188, 192, 192, 192, 197, 213, 213, 220, 220, 220, 244, 244, 244, 257, 257, 263, 263, 263, 265, 265, 265, 276, 276, 276, 280, 280, 280, 303, 303, 312, 312, 313, 318, 318, 331, 331, 331, 336, 336, 336, 353, 353, 353, 376, 376, 376, 380, 380, 380, 384, 384, 384, 388, 388, 388, 397, 397, 401, 401, 410, 410, 410, 414, 430, 483, 483, 483, 486, 486, 489, 502, 502, 502, 544, 546, 546, 546, 558, 573, 573, 573, 589, 589, 589, 661, 661, 661, 668, 668, 668, 855, 875, 875, 875, 897, 897, 897, 916, 916, 916, 929, 929, 937, 950, 950, 950, 951, 951, 984, 984, 984, 986, 986, 986], "frequencies_at_zone_boundary_cm-1": {"R": [-29, -29, 37, 37, 37, 46, 46, 46, 48, 48, 48, 56, 56, 56, 71, 71, 81, 81, 85, 85, 85, 86, 87, 87, 87, 94, 94, 94, 110, 110, 110, 112, 112, 112, 113, 113, 113, 130, 130, 133, 137, 137, 137, 146, 146, 146, 165, 165, 165, 166, 166, 166, 171, 171, 175, 175, 175, 195, 198, 198, 198, 210, 210, 210, 221, 221, 221, 260, 260, 260, 262, 262, 262, 265, 293, 293, 302, 302, 302, 303, 306, 306, 308, 308, 308, 321, 321, 321, 331, 331, 331, 335, 335, 335, 342, 349, 349, 349, 352, 368, 368, 368, 375, 375, 375, 376, 376, 405, 405, 412, 412, 412, 417, 417, 417, 449, 449, 449, 462, 462, 462, 496, 508, 508, 508, 509, 509, 509, 530, 563, 563, 563, 572, 572, 572, 614, 614, 620, 620, 620, 638, 662, 662, 739, 865, 865, 865, 884, 891, 891, 891, 910, 910, 944, 944, 944, 950, 950, 950, 953, 953, 972, 972, 972, 972, 983, 983, 983], "M": [32, 32, 39, 39, 42, 42, 43, 43, 48, 48, 51, 51, 56, 56, 67, 67, 71, 71, 76, 76, 83, 83, 84, 84, 87, 87, 91, 91, 96, 96, 100, 100, 107, 107, 110, 110, 116, 116, 128, 128, 128, 128, 130, 130, 141, 141, 167, 167, 169, 169, 177, 177, 178, 178, 184, 184, 197, 197, 206, 206, 213, 213, 231, 231, 233, 233, 247, 247, 251, 251, 262, 262, 266, 266, 278, 278, 282, 282, 299, 299, 299, 299, 302, 302, 305, 305, 313, 313, 320, 320, 337, 337, 338, 338, 352, 352, 360, 360, 362, 362, 372, 372, 388, 388, 390, 390, 403, 403, 406, 406, 407, 407, 417, 417, 431, 431, 438, 438, 467, 467, 473, 473, 478, 478, 518, 518, 523, 523, 536, 536, 560, 560, 586, 586, 593, 593, 611, 611, 623, 623, 644, 644, 705, 705, 865, 865, 872, 872, 899, 899, 903, 903, 924, 924, 933, 933, 949, 949, 953, 953, 969, 969, 971, 971, 978, 978, 988, 988], "X": [32, 32, 37, 37, 45, 45, 45, 45, 45, 45, 51, 51, 64, 64, 67, 67, 78, 78, 80, 80, 80, 80, 81, 81, 90, 90, 93, 93, 108, 108, 109, 109, 109, 109, 116, 116, 118, 118, 125, 125, 125, 125, 135, 135, 142, 142, 146, 146, 165, 165, 166, 166, 177, 177, 186, 186, 188, 188, 192, 192, 208, 208, 242, 242, 243, 243, 250, 250, 250, 250, 264, 264, 266, 266, 276, 276, 277, 277, 279, 279, 306, 306, 307, 307, 317, 317, 319, 319, 329, 329, 333, 333, 350, 350, 357, 357, 362, 362, 365, 365, 373, 373, 386, 386, 394, 394, 394, 394, 398, 398, 416, 416, 418, 418, 422, 422, 426, 426, 441, 441, 472, 472, 509, 509, 518, 518, 527, 527, 540, 540, 562, 562, 574, 574, 578, 578, 608, 608, 629, 629, 667, 667, 687, 687, 864, 864, 874, 874, 901, 901, 912, 912, 919, 919, 929, 929, 943, 943, 955, 955, 972, 972, 973, 973, 974, 974, 991, 991]}, "dispersion_cm-1": {"(ζ, 0, 0)": {"ζ = 0": [0, 0, 0, 39, 39, 40, 49, 49, 49, 49, 49, 49, 52, 52, 52, 64, 64, 64, 70, 75, 75, 81, 81, 89, 89, 89, 97, 97, 97, 99, 99, 99, 109, 109, 109, "…", 945, 950, 950, 950, 951, 951, 984, 984, 984, 986, 986, 986], "ζ = 1/4*": [25, 25, 35, 39, 39, 44, 44, 45, 49, 49, 50, 50, 52, 59, 59, 67, 67, 73, 76, 77, 77, 80, "…", 962, 977, 977, 981, 983, 990, 990], "ζ = 1/2": [32, 32, 37, 37, 45, 45, 45, 45, 45, 45, 51, 51, 64, 64, 67, 67, 78, 78, 80, 80, 80, 80, 81, 81, 90, 90, 93, 93, 108, 108, "…", 955, 955, 972, 972, 973, 973, 974, 974, 991, 991]}, "(ζ, ζ, 0)": {"ζ = 0": [0, 0, 0, 39, 39, 40, 49, 49, 49, 49, 49, 49, 52, 52, 52, 64, 64, 64, 70, 75, 75, 81, 81, 89, 89, 89, 97, 97, 97, 99, 99, 99, 109, 109, 109, "…", 945, 950, 950, 950, 951, 951, 984, 984, 984, 986, 986, 986], "ζ = 1/4*": [25, 25, 36, 40, 40, 42, 43, 45, 49, 50, 51, 53, 54, 57, 60, "…", 976, 981, 983, 990, 990], "ζ = 1/2": [31, 31, 39, 39, 42, 42, 43, 43, 48, 48, 51, 51, 56, 56, 67, 67, 71, 71, 76, 76, 83, 83, 84, 84, 87, 87, 91, 91, 96, 96, "…", 953, 953, 969, 969, 971, 971, 978, 978, 988, 988]}, "(ζ, ζ, ζ)": {"ζ = 0": [0, 0, 0, 39, 39, 40, 49, 49, 49, 49, 49, 49, 52, 52, 52, 64, 64, 64, 70, 75, 75, 81, 81, 89, 89, 89, 97, 97, 97, 99, 99, 99, 109, 109, 109, "…", 945, 950, 950, 950, 951, 951, 984, 984, 984, 986, 986, 986], "ζ = 1/4*": [31, 31, 34, 37, 37, 45, 45, 47, 47, 51, 51, 54, 54, 59, 59, 67, 67, 77, 77, 80, 80, 80, 85, 85, 92, "…", 963, 969, 969, 980, 985, 989, 989], "ζ = 1/2": [-29, -29, 37, 37, 37, 46, 46, 46, 48, 48, 48, 56, 56, 56, 71, 71, 81, 81, 85, 85, 85, 86, 87, 87, 87, 94, 94, 94, 110, 110, 110, 112, 112, 112, 113, 113, 113, "…", 950, 950, 950, 953, 953, 972, 972, 972, 972, 983, 983, 983]}}, "density_of_states": {"bin_width_cm-1": 50, "percent_of_modes": [6, 12, 10, 7, 5, 8, 8, 8, 7, 3, 4, 4, 3, 2, 0, 0, 0, 4, 5, 6], "percent_imaginary": "<0.1"}, "mean_frequency_cm-1": null, "zero_point_energy_meV_per_atom": null, "vibrational_entropy_J_per_K_mol_atoms": null, "isochoric_heat_capacity_J_per_K_mol_atoms": null}, "structure": {"origin_choice": 2, "cell": {"a": 9.506}, "sites": [["Pb", "8e", 0.3832, 0.3832, 0.3832], ["Sm", "4b", 0, 0, 0], ["Al", "12f", 0.5, 0.25, 0.75], ["O", "8e", 0.1404, 0.1404, 0.1404], ["O", "24k", 0.0928, 0.0928, 0.7642]], "relaxed_in": "r²SCAN", "starting_structure": "a measured one from the Crystallography Open Database"}, "ground_state": {"method": "r²SCAN", "program": "our DFT code", "energy_above_hull_meV_per_atom": 18, "magnetic_order_without_4f_moments": "none"}, "notes_on_the_results": {"notes": ["There are imaginary modes at 1 of the 4 wavevectors that were calculated. The lowest calculated mode is 29i cm⁻¹ at R. It has 81% of its kinetic energy on O and 16% on Al. O moves furthest. So the crystal would distort at 0 K, unless zero-point motion prevents it. Heat can make such a structure stable, which harmonic phonons can't show.", "The optical frequencies at Γ are without the shift of the longitudinal modes, which takes none above the highest.", "The sums over the modes don't count as values, since they need every mode to be real. With every imaginary mode taken as a real one of the same size, the sums over the zone give a mean frequency of 372 cm⁻¹, a zero-point energy of 69.1 meV per atom, and at 298 K an entropy of 23.1 and a heat capacity of 18.7 J/(K·mol of atoms). The lowest gap in the spectrum runs from 739 to 855 cm⁻¹.", "The remaining notes are on the crystal's structure and ground state.", "The ground state's band edges weren't searched for again with spin–orbit coupling, so its gap with that may be too wide."]}, "run_times": {"this_property": ["Our DFT code, r²SCAN single point (56 atoms, 16 k-points): 43 s on 4 vCPUs (AMD EPYC).", "Our DFT code, r²SCAN single point, 43 runs: from 26 s (56 atoms, 16 k-points) to 95 s (112 atoms, 2×2×2 k-mesh) on 16 vCPUs (AMD EPYC), summing to 37 min.", "Our DFT code, r²SCAN DFPT permittivity and Born charges with their ground state (56 atoms, 3×3×3 k-mesh): 2.5 min on 16 vCPUs (AMD EPYC).", "phonopy, phonon spectrum and thermal properties from given force constants (56 atoms): 8 s on 4 vCPUs (AMD EPYC).", "phonopy, phonon density of states from given force constants (56 atoms): 3 s on 4 vCPUs (AMD EPYC).", "phonopy, phonon dispersion from given force constants (56 atoms): 4 s on 4 vCPUs (AMD EPYC).", "Together these used 10 vCPU-hours."]}}